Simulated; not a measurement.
{"formula": "K2Mn3S4", "space_group": "P2/c", "property": "electric field gradients and quadrupole couplings", "method": {"name": "r²SCAN", "program": "dft", "known_error": "In our tests on 74 crystals, none a known magnet or with a U, 83 quadrupole couplings lay typically 10% from the measured ones, but small ones can be far off, and in four salts with nearly degenerate d orbitals Fe's Mössbauer splittings were mostly 1.6 to 3 times too large."}, "notes": ["The gradients are for atoms at rest. Vzz is the tensor's principal value of largest size. A coupling is the size of eQVzz/h, for the isotope's tabulated quadrupole moment Q (Stone, IAEA, INDC(NDS)-0833, 2021). A site's number counts its element's sites in the structure's order.", "The gradients are those of the magnetic state, whose order, uneven filling of the orbitals or slight distortion can give a site a gradient or an asymmetry that the structure's symmetry forbids. Where it makes a site's atoms differ, the largest is given. An NQR line leaves out the hyperfine field of that order, which would split it.", "The remaining notes are on the crystal's structure and ground state.", "r²SCAN can choose the wrong magnetic order, or give one to a crystal that really has none."], "caution": "Some of these results are doubtful; see the notes after them.", "values": {"sites": {"K1": {"Vzz_1e21_V_per_m2": 0.97, "asymmetry": 0.91, "isotope": "39K", "quadrupole_coupling_size_MHz": 1.41, "highest_NQR_line_MHz": 0.796}, "K2": {"Vzz_1e21_V_per_m2": -0.86, "asymmetry": 0.1, "isotope": "39K", "quadrupole_coupling_size_MHz": 1.25, "highest_NQR_line_MHz": 0.628}, "Mn1": {"Vzz_1e21_V_per_m2": -2.07, "asymmetry": 0.2, "Vzz_axis": "along c", "isotope": "55Mn", "quadrupole_coupling_size_MHz": 16.5, "highest_NQR_line_MHz": 4.91}, "Mn2": {"Vzz_1e21_V_per_m2": -1.9, "asymmetry": 0.17, "Vzz_axis": "at 33° to its shortest bond (to S)", "isotope": "55Mn", "quadrupole_coupling_size_MHz": 15.2, "highest_NQR_line_MHz": 4.53}, "S1": {"Vzz_1e21_V_per_m2": -2.59, "asymmetry": 0.21, "isotope": "33S", "quadrupole_coupling_size_MHz": 4.35, "highest_NQR_line_MHz": 2.19}, "S2": {"Vzz_1e21_V_per_m2": -2.61, "asymmetry": 0.2, "isotope": "33S", "quadrupole_coupling_size_MHz": 4.38, "highest_NQR_line_MHz": 2.2}}}, "structure": {"cell": {"a": 7.211, "b": 5.718, "c": 11.077, "beta": 112.48}, "sites": [["K", "2a", 0, 0, 0], ["K", "2e", 0, 0.4872, 0.25], ["Mn", "2f", 0.5, 0.7504, 0.25], ["Mn", "4g", 0.4994, 0.2499, 0.0134], ["S", "4g", 0.291, 0.0236, 0.8307], ["S", "4g", 0.2912, 0.4756, 0.5653]], "relaxed_in": "r²SCAN", "starting_structure": "a calculated one from the Materials Project"}, "ground_state": {"method": "r²SCAN", "program": "dft", "energy_above_hull_meV_per_atom": 0, "magnetic_order": "antiferromagnetic"}, "notes_on_the_results": {"notes": ["By Löwdin's projections, Mn1's d orbitals hold 5.42 electrons, and dxy + dx²−y² − (dxz + dyz)/2 − dz² is −0.04, with z along the axis of Vzz; Mn2's d orbitals hold 5.49 electrons, and dxy + dx²−y² − (dxz + dyz)/2 − dz² is −0.01, with z along the axis of Vzz. These counts move charge from anions to cations, so they compare only between sites with like neighbours, and to about 0.03 electron. A positive imbalance makes Vzz more positive, but uneven p orbitals, which aren't counted, often outweigh it.", "Where the asymmetry is near 1, Vzz's sign and axis say little.", "The remaining notes are on the crystal's structure and ground state.", "Without a U, the gap in r²SCAN of a compound with moments on an open d shell can be several times too narrow."]}, "run_times": {"this_property": ["r²SCAN single point with electric field gradients (18 atoms, 96 k-points, spin-polarised): 54 s on 16 vCPUs (AMD EPYC).", "r²SCAN single point (18 atoms, 96 k-points, spin-polarised): 45 s on 16 vCPUs (AMD EPYC).", "Together these used 26 vCPU-minutes."]}}